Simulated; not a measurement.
{"formula": "Lu2Ge2O7", "space_group": "P4_12_12", "property": "elastic stiffness", "method": {"name": "r²SCAN, from the stresses under strains of about 1% with the atoms relaxed, at 0 K", "program": "dft", "known_error": "In our tests of r²SCAN on semiconductors and insulators without moments, the bulk modulus was typically 6% from the measured one (167 crystals), and the shear modulus 4%, mostly too high (57)."}, "notes": ["The constants are the independent ones, in Voigt's notation, with x along a and y in the plane of a and b.", "The first three moduli are a polycrystal's, as Hill's means of Reuss's and Voigt's bounds, and they give the sound speeds and the Debye temperature. The hydrostatic bulk modulus is a single crystal's, in the limit of zero pressure. The minimum conductivity is Cahill's estimate of what vibrations alone would carry in the same solid fully disordered, at high temperature, and isn't the crystal's.", "An elastically stable crystal can still have unstable vibrations.", "The remaining notes are on the crystal's structure and ground state.", "A real form can lie above another if it is made at high pressure or temperature. DFT can also misrank two forms, as r²SCAN puts rutile above anatase, and hcp Co above bcc.", "The gap in r²SCAN is typically 20 to 30% too narrow, by our tests."], "structure": {"cell": {"a": 6.726, "c": 12.235}, "sites": [["Lu", "8b", 0.1271, 0.3559, 0.1143], ["Ge", "8b", 0.101, 0.1496, 0.6322], ["O", "4a", 0.8045, 0.8045, 0], ["O", "8b", 0.0362, 0.0783, 0.871], ["O", "8b", 0.0646, 0.6624, 0.1793], ["O", "8b", 0.1429, 0.3216, 0.2938]], "relaxed_in": "r²SCAN", "starting_structure": "a calculated one from the Materials Project"}, "values": {"bulk_modulus_GPa": 157, "shear_modulus_GPa": 68.9, "young_modulus_GPa": 180, "poisson_ratio": 0.31, "elastically_stable": true, "elastic_constants_GPa": {"C11": 286, "C12": 93.4, "C13": 90.3, "C33": 296, "C44": 51.1, "C66": 60.6}, "density_g_per_cm3": 7.29, "hydrostatic_bulk_modulus_GPa": 157, "bulk_modulus_bounds_GPa": [157, 157], "shear_modulus_bounds_GPa": [65.8, 72.1], "universal_anisotropy_index": 0.47, "bulk_over_shear_modulus": 2.28, "young_moduli_along_x_y_z_GPa": [241, 241, 252], "linear_compressibilities_along_x_y_z_per_TPa": [2.14, 2.14, 2.07], "longitudinal_sound_speed_km_per_s": 5.85, "transverse_sound_speed_km_per_s": 3.08, "mean_sound_speed_km_per_s": 3.44, "debye_temperature_K": 440, "minimum_lattice_thermal_conductivity_W_per_m_K": 1.2}, "ground_state": {"method": "r²SCAN", "program": "dft", "energy_above_hull_meV_per_atom": 18, "magnetic_order": "none"}, "notes_on_the_results": {"notes": ["The remaining notes are on the crystal's structure and ground state.", "The crystal lies 18 meV per atom above another structure of this formula, one built by analogy with a form of Ho₂Ge₂O₇, in space group Fd-3m."]}, "run_times": {"this_property": ["r²SCAN relaxation in a fixed cell for the elastic constants, 5 runs (44 atoms, 36 k-points): from 24 s (2 steps) to 80 s (6 steps) on 16 vCPUs (AMD EPYC), summing to 5.3 min."]}}